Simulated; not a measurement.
{"formula": "Nb4C3P", "space_group": "P6_3/mmc", "property": "orbital make-up of the electronic states", "method": {"name": "r²SCAN, with Löwdin's projections of the states", "program": "our DFT code", "known_error": "In our tests on 61 crystals, our DFT code and VASP agreed within 0.05 eV on a centre and 1 point on a share nine times in ten, but another choice of orbitals often changes a share by 10 to 60% of itself, and typically moves a centre by 0.1 eV, or by 0.3 for an early metal's d and 0.7 for a metal's p."}, "notes": ["Our DFT code projects the states on free atoms' orbitals, made orthogonal by Löwdin's method, and our own script averages over energy, so counts and shares are approximate.", "A shell's centre is the mean energy of the middle 80% of its filled states, over all its element's atoms, and its marks are the means around their 10% and 90% points. Its count includes its share of the bonds, so a formally empty shell has one too.", "Energies are from the Fermi level, and states are counted down to −17 eV. A shell may have gaps between its marks, so its centre is a mean and needn't be a level. Weight in a distant band can pull a mark far out, and the centre too.", "Densities of states are of both spins, and are converged to about 5%, except beside narrow peaks and in dips. Those at the Fermi level are averaged over about 0.1 eV, so beside a steep edge they take in its tail.", "The rest of the states lies in shells that aren't named, such as most elements' outer s, or in no orbital, as between the atoms. Most metals' empty p shells aren't projected on, so their neighbours' counts and shares take in part of that weight."], "values": {"filled_shells": {"Nb 4d": {"electrons_per_atom": 4.0, "centre_eV": null, "lower_mark_eV": null, "upper_mark_eV": -1.0}, "C 2p": {"electrons_per_atom": 3.2, "centre_eV": -4.61, "lower_mark_eV": -6.3, "upper_mark_eV": -2.2}, "P 3p": {"electrons_per_atom": 3.6, "centre_eV": -4.35, "lower_mark_eV": -6.6, "upper_mark_eV": -1.7}}, "states_at_the_fermi_level_per_eV_per_atom": 0.24, "mean_states_per_eV_per_atom_in_ranges_from_the_fermi_level": {"−1.5 to 0 eV": 0.3, "−0.3 to 0 eV": 0.24, "0 to 0.3 eV": 0.26, "0 to 1.5 eV": 0.51}, "shares_at_the_fermi_level_percent": {"Nb 4d": 81, "C 2p": 10, "P 3p": 5, "the rest": 4}, "states_at_the_fermi_level_per_eV_per_atom_of_its_element": {"Nb 4d": 0.39, "C 2p": 0.067, "P 3p": 0.1}}, "structure": {"cell": {"a": 3.221, "c": 22.073}, "sites": [["Nb", "4e", 0, 0, 0.1702], ["Nb", "4f", "1/3", "2/3", 0.0604], ["C", "2a", 0, 0, 0], ["C", "4f", "1/3", "2/3", 0.616], ["P", "2c", "1/3", "2/3", 0.25]], "relaxed_in": "r²SCAN", "starting_structure": "a calculated one from the Open Quantum Materials Database"}, "ground_state": {"method": "r²SCAN", "program": "our DFT code", "energy_above_hull_meV_per_atom": 20, "magnetic_order": "none"}, "notes_on_the_results": {"notes": ["Part of Nb 4d lies far down, among the s bands, which pull its lower mark down to −9.8 eV, and can pull its centre too, which comes out at −4.27 eV, so neither is given as a value.", "Within 1.5 eV of the Fermi level the density of states, per eV and atom and averaged over about 0.1 eV, is highest (0.71) at +1.35 eV. Within 1.5 eV of the Fermi level it is lowest (0.23) at −0.10 eV."]}, "run_times": {"this_property": ["Our DFT code, r²SCAN single point with density of states (16 atoms, 507 k-points, 1,587-point k-mesh for the density of states): 26 s on 16 vCPUs (Intel Xeon)."]}}